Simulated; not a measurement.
{"formula": "Sm3Si6N11", "space_group": "P4bm", "property": "refractive index and optical absorption", "method": {"name": "r²SCAN by independent particles, moved to HSE06's gap, without excitons, local fields, phonons or spin–orbit coupling", "program": "our DFT code"}, "notes": ["The 4f electrons of Sm are held in the core, so every transition from or to them is missing, and the real crystal can absorb light below these onsets.", "The remaining notes are on the crystal's structure and ground state.", "Sm is calculated as trivalent, with its 4f electrons held in the core, so their moment and levels are left out. Its PAW file is pslibrary's, regenerated with an added f projector that was set by agreement with VASP.", "Sm's empty 4f level may really lie below the conduction band, and narrow the gap.", "The gap in r²SCAN is usually too narrow, unless a real 4f level lies inside it."], "structure": {"cell": {"a": 10.004, "c": 4.854}, "sites": [["Sm", "2a", 0, 0, 0], ["Sm", "4c", 0.1821, 0.6821, 0.0159], ["Si", "4c", 0.3819, 0.8819, 0.0605], ["Si", "8d", 0.0793, 0.2088, 0.5494], ["N", "2b", 0.5, 0, 0.0907], ["N", "4c", 0.3472, 0.8472, 0.7134], ["N", "8d", 0.0773, 0.2271, 0.1958], ["N", "8d", 0.0796, 0.8199, 0.6651]], "relaxed_in": "r²SCAN", "starting_structure": "a calculated one from the Materials Project"}, "values": {"refractive_index_at_long_wavelengths": 2.17, "electronic_permittivity": 4.72, "refractive_index_at_589_nm": 2.23, "refractive_index_at_589_nm_by_polarisation": {"across c": 2.24, "along c": 2.19}, "birefringence_at_long_wavelengths": 0.051, "birefringence_at_589_nm": 0.054, "abbe_number": 31, "onset_of_direct_absorption_at_1_per_μm_eV": 4.62, "onset_above_band_gap_eV": 0.43, "onset_of_direct_absorption_at_10_per_μm_eV": 4.81, "direct_absorption_at_589_nm_per_μm": 0, "efficiency_of_an_ideal_solar_cell_0.5_μm_thick_by_direct_absorption_percent": 0.0}, "ground_state": {"method": "r²SCAN", "program": "our DFT code", "energy_above_hull_meV_per_atom": 0, "magnetic_order_without_4f_moments": "none"}, "notes_on_the_results": {"notes": ["Every transition is moved up by 0.76 eV, which makes the least direct gap 4.21 eV, as in HSE06. That is also its band gap, to within 0.02 eV.", "The transition across r²SCAN's least direct gap, at Z, is forbidden or nearly so: its Kane energy 2|p|²/m is under 0.01 eV. The first transition at that point whose mean Kane energy is 1 eV or more lies 1.09 eV higher.", "Direct absorption that is under 1 per μm, but can still matter in a thick piece, begins at the least direct gap of 4.21 eV.", "Some polarisation reaches 1 per μm at 4.60 eV, and at 4.72 eV all of them do, a spread of 0.12 eV. By axis, it is first reached at 4.72 eV across c and 4.60 eV along c.", "Up to 11 eV, the mean ε₂, smoothed, has a peak of 6.6 at 8.1 eV.", "The onsets share the error of HSE06's gap. In our tests on crystals other than halides to which it gave 4 to 6 eV, HSE06 missed 14 measured band gaps by 0.4 eV on average, nearly always too narrow, and 28 edges of absorption by as much, either way."], "on_the_method": {"known_error": "We have no test with 4f electrons held in the core, and in our tests on 54 other crystals with direct gaps over 1.2 eV, it missed the refractive index measured below the gap by 3% on average."}}, "run_times": {"this_property": ["Our DFT code, HSE06 single point with band energies (40 atoms, 12 k-points, bands at 3 k-points): 4.0 min on 16 vCPUs (AMD EPYC).", "Our DFT code, r²SCAN single point with independent-particle optics, 2 runs (40 atoms, 32 k-points): 56 s (1 k-point for the optics, 90 empty bands) and 22 min (139 empty bands) on 4 vCPUs (AMD EPYC).", "Together these used 2.6 vCPU-hours."]}}